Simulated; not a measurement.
{"formula": "C24H16Cl4I2N4O4Ru2", "space_group": "P-1", "property": "spin–orbit splittings at the band edges", "method": {"name": "r²SCAN with spin–orbit coupling", "program": "dft", "known_error": "In our tests on 11 semiconductors with no atom heavier than tellurium, r²SCAN's split-off energies were typically 5% under the measured ones (in Carrier and Wei, arXiv:cond-mat/0403409), while its gaps are usually too narrow, and its spin splittings have had only one test against measurement (Sakano et al., arXiv:1205.3005)."}, "notes": ["The bands, and so the gap, were made self-consistent with spin–orbit coupling, with no atom moved.", "The crystal has an inversion, which with time reversal keeps every level twofold, so no band's spins are split.", "Coordinates of k are in the reciprocal axes of the conventional cell.", "The remaining notes are on the crystal's structure and ground state.", "In a crystal of molecules, the gap in r²SCAN+rVV10 was typically 35 to 45% narrower than by G₀W₀ in our tests."], "caution": "Some of these results are doubtful; see the notes after them.", "values": {"r²SCAN_gap_without_the_coupling_eV": 2.29, "r²SCAN_gap_with_the_coupling_eV": 2.22, "valence_top_at": "Γ", "conduction_bottom_at": "near k = (0.5, 0.5, 0.04)", "valence_spin_splitting_meV": 0, "valence_spin_splitting_coefficient_α_eV_Å": 0, "conduction_spin_splitting_meV": 0, "conduction_spin_splitting_coefficient_α_eV_Å": 0}, "structure": {"cell": {"a": 6.629, "b": 9.339, "c": 12.88, "alpha": 71.04, "beta": 80.44, "gamma": 84.08}, "sites": [["N", "2i", 0.0863, 0.2748, 0.1627], ["N", "2i", 0.4081, 0.2022, 0.2701], ["H", "2i", 0.0816, 0.6087, 0.2102], ["H", "2i", 0.1269, 0.7912, 0.9114], ["H", "2i", 0.2288, 0.3447, 0.8826], ["H", "2i", 0.2445, 0.806, 0.5664], ["H", "2i", 0.337, 0.5521, 0.9421], ["H", "2i", 0.3366, 0.5563, 0.2862], ["H", "2i", 0.3787, 0.9624, 0.6582], ["H", "2i", 0.3842, 0.5365, 0.5988], ["Ru", "2i", 0.2757, 0.0717, 0.1942], ["C", "2i", 0.0338, 0.5223, 0.1819], ["C", "2i", 0.0837, 0.7007, 0.8854], ["C", "2i", 0.1298, 0.9645, 0.1343], ["C", "2i", 0.1453, 0.3842, 0.1973], ["C", "2i", 0.1409, 0.452, 0.8689], ["C", "2i", 0.2014, 0.5659, 0.9025], ["C", "2i", 0.3245, 0.3445, 0.2559], ["C", "2i", 0.3653, 0.7589, 0.6168], ["C", "2i", 0.4009, 0.4417, 0.3003], ["C", "2i", 0.4411, 0.8478, 0.6676], ["C", "2i", 0.4437, 0.6108, 0.6347], ["C", "2i", 0.458, 0.9029, 0.2294], ["O", "2i", 0.0308, 0.8936, 0.1067], ["O", "2i", 0.43, 0.2005, 0.7465], ["I", "2i", 0.0085, 0.656, 0.4542], ["Cl", "2i", 0.0578, 0.991, 0.3679], ["Cl", "2i", 0.4913, 0.1941, 0.0251]], "relaxed_in": "r²SCAN+rVV10", "starting_structure": "a measured one from the Crystallography Open Database"}, "ground_state": {"method": "r²SCAN+rVV10", "program": "dft", "energy_above_hull_meV_per_atom": 210, "magnetic_order": "none"}, "notes_on_the_results": {"notes": ["Without the coupling, the conduction edge at the zone-boundary point k = (0.5, 0.5, 0) has three levels within 203 meV. With it, the second pair of levels there lies 102 meV higher than the first, and the third 217 meV higher. The closest fit to one threefold level has a split-off energy of 73 meV, with the reverse of the coupling's sign in p orbitals. That doesn't count as a value, since unrelated levels can fit an energy so far under their spread by chance.", "Without the coupling, the valence edge isn't a threefold level that lies clear of the other bands, so it gets no split-off energy."]}, "run_times": {"this_property": ["r²SCAN single point, 2 runs (56 atoms): 15 s (18 k-points) and 39 s (60 k-points) on 16 vCPUs (Intel Xeon).", "r²SCAN single point with band energies, 2 runs (56 atoms, 18 k-points): 51 s (bands at 52 k-points) and 71 s (bands at 86 k-points) on 16 vCPUs (Intel Xeon).", "r²SCAN+SOC single point with band energies (56 atoms, 18 k-points, with a search for the band edges over many further k-points): 96 s on 16 vCPUs (Intel Xeon).", "Together these used 73 vCPU-minutes."]}}